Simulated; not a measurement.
{"formula": "SrCu2Sb2", "space_group": "P4/nmm", "property": "relaxed structure and formation energy", "method": {"name": "r²SCAN", "program": "dft", "known_error": "On compounds other than oxides and halides in our tests, it missed measured formation enthalpies by 0.06 eV per atom and volumes by 1.6% on average. Its competing phases and elements may have used any of our builds. Put on one zero, their energies agreed within 0.13 meV per atom in nine of ten, but about one magnetic run in fifty ended in another state."}, "notes": ["A learned potential took the relaxation's first steps, and DFT finished it. No distortion of lower symmetry was looked for, except any that an order of spins or orbitals brings, so the crystal may be unstable against one.", "The values with spin–orbit coupling rest on a further run, with no atom moved. All the others leave it out.", "The hull is built from a list of measured and predicted phases of these elements, in the same method. Most of those were relaxed by a learned potential and then loosely by DFT, which in a few left the potential's cell as it was.", "In our tests the cohesive energies of 22 transition metals missed by 0.4 eV per atom on average, and a compound carries its elements' errors in proportion.", "The states at the Fermi level are averaged over about 0.1 eV.", "A label such as Cu1 counts that element's sites, in the structure's order.", "The formation energy is relative to fcc Sr (ferromagnetic in r²SCAN, unlike the real metal; the moments lower that metal by about 8 meV per Sr atom), fcc Cu and rhombohedral Sb."], "caution": "Some of these results are doubtful; see the notes after them.", "structure": {"origin_choice": 2, "cell": {"a": 4.555, "c": 10.802}, "sites": [["Sr", "2c", 0.25, 0.25, 0.237], ["Cu", "2a", 0.75, 0.25, 0], ["Cu", "2c", 0.25, 0.25, 0.6328], ["Sb", "2b", 0.75, 0.25, 0.5], ["Sb", "2c", 0.25, 0.25, 0.8706]], "relaxed_in": "r²SCAN", "before_relaxation": {"source": "a calculated one from the Alexandria database", "space_group": "P2_1/m", "cell": {"a": 4.712, "b": 4.506, "c": 10.787, "beta": 91.18}, "sites": [["Sr", "2e", 0.2328, 0.25, 0.239], ["Cu", "2e", 0.254, 0.25, 0.6339], ["Cu", "2e", 0.8112, 0.25, 0.9978], ["Sb", "2e", 0.2947, 0.25, 0.8741], ["Sb", "2e", 0.7487, 0.25, 0.5039]]}}, "values": {"formation_energy_eV_per_atom": -0.503, "energy_above_hull_meV_per_atom": 0, "cohesive_energy_eV_per_atom": 3.44, "band_gap_eV": 0.0, "states_at_fermi_level_per_eV_per_atom": 0.3, "unenhanced_sommerfeld_coefficient_mJ_per_K2_per_mol_of_atoms": 0.7, "density_g_per_cm3": 6.79, "volume_Å3_per_atom": 22.42, "magnetic_order": "none", "formation_energy_with_spin_orbit_eV_per_atom": -0.501, "band_gap_with_spin_orbit_eV": 0.0, "states_at_fermi_level_with_spin_orbit_per_eV_per_atom": 0.3, "dimensions_of_bonding": 3, "is_polar": false, "nearest_neighbours_Å": {"Cu–Sb": 2.57, "Sr–Sb": 3.42}, "neighbours": {"Sr": "8 Sb (4 at 3.42 and 4 at 3.64 Å) and 8 Cu (4 at 3.43 and 4 at 3.51 Å) [1 more Sb at 3.96 Å]", "Cu1": "4 Sb at 2.67 Å, 4 Cu at 3.22 Å and 4 Sr at 3.43 Å", "Cu2": "5 Sb (1 at 2.57 and 4 at 2.69 Å) and 4 Sr at 3.51 Å", "Sb1": "4 Cu at 2.69 Å, 4 Sb at 3.22 Å and 4 Sr at 3.64 Å [distorted cuboctahedron]", "Sb2": "5 Cu (1 at 2.57 and 4 at 2.67 Å) and 4 Sr at 3.42 Å [1 more Sr at 3.96 Å]"}, "lowest_mixture_of_other_formulas": [{"formula": "SrCuSb", "space_group": "P6_3/mmc", "share_of_atoms": 0.6, "formation_energy_eV_per_atom": -0.835, "structure_is_from": "the Materials Project"}, {"formula": "Cu", "share_of_atoms": 0.2}, {"formula": "Sb", "share_of_atoms": 0.2}], "energy_above_that_mixture_meV_per_atom": -2}, "measured": ["The measured Debye temperature is 234 K, from the low-temperature heat capacity, on a single crystal (Anand et al., arXiv:1112.2722, 2011).", "The measured heat capacity is about 24.8 J/(K·mol of atoms), at 300 K, by relaxation calorimetry (Anand et al., arXiv:1112.2722, 2011).", "The measured Sommerfeld coefficient is 3.9 mJ/K² per mole of formula units, below 3.5 K, by relaxation calorimetry, on a single crystal (Anand et al., arXiv:1112.2722, 2011).", "Measured: Sommerfeld coefficient 0.78 mJ/(K² mol of atoms) (below 3.5 K, by relaxation calorimetry, on a single crystal)."], "notes_on_the_results": {"notes": ["The crystal's relaxation began in space group P2_1/m with 10 atoms in the primitive cell, and ended within 0.03 Å of the higher symmetry of space group P4/nmm.", "Learned potentials relaxed some other structures of this formula and put them higher, and DFT didn't calculate them, so one may still be lower. The nearest is in space group I4/mmm, and is estimated to lie about 35 meV per atom higher.", "The relaxed crystal is itself among the listed phases, one from the Materials Project, and the Materials Project or the COD lists a sample in that entry's space group, which needn't be the relaxed crystal's.", "No lower state came from starting with parallel spins.", "Its electrons could fill whole bands, but these overlap the next by at least 1.00 eV."]}, "run_times": {"relaxation_and_ground_state": ["The learned potential PET-MAD, first guess at the structure, which DFT may not use (10 atoms): 21 s on 4 vCPUs (AMD EPYC).", "r²SCAN single point, 2 runs (10 atoms): 11 s (144 k-points, light settings) and 14 s (50 k-points, spin-polarised) on 4 vCPUs (AMD EPYC).", "r²SCAN single point, 2 runs (10 atoms, 144 k-points, spin-polarised, light settings): 9 s each on 16 vCPUs (AMD EPYC).", "r²SCAN relaxation, 3 runs (10 atoms): from 14 s (168 k-points, 4 steps) to 24 s (168 k-points, 7 steps) on 16 vCPUs (AMD EPYC), summing to 57 s.", "r²SCAN single point with band energies (10 atoms, 196 k-points, bands at 291 k-points): 12 s on 16 vCPUs (AMD EPYC).", "r²SCAN single point with density of states (10 atoms, 96 k-points, 768-point k-mesh for the density of states): 15 s on 16 vCPUs (AMD EPYC).", "r²SCAN+SOC single point with density of states (10 atoms, 96 k-points, 768-point k-mesh for the density of states): 51 s on 16 vCPUs (AMD EPYC).", "Together these used 44 vCPU-minutes."]}}